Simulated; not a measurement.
{"formula": "K3PtP2", "space_group": "C2/c", "property": "electric field gradients and quadrupole couplings", "method": {"name": "r²SCAN+rVV10", "program": "dft", "known_error": "In our tests on 74 crystals, 83 quadrupole couplings of various elements lay typically 10% from the measured ones, and within 25% four times in five, though small ones can be far off."}, "notes": ["The gradients are for atoms at rest. Vzz is the tensor's principal value of largest size. A coupling is the size of eQVzz/h, for the isotope's tabulated quadrupole moment Q (Stone, IAEA, INDC(NDS)-0833, 2021). A site's number counts its element's sites in the structure's order.", "Spin–orbit coupling is left out, which can move the gradients at and beside Pt. In our tests it moved some heavy elements' by next to nothing, and Bi's in Bi₂Se₃ by over half."], "caution": "Some of these results are doubtful; see the notes after them.", "values": {"sites": {"K1": {"Vzz_1e21_V_per_m2": 1.19, "asymmetry": 0.59, "Vzz_axis": "at 80° to its shortest bond (to P)", "isotope": "39K", "quadrupole_coupling_size_MHz": 1.74, "highest_NQR_line_MHz": 0.916}, "K2": {"Vzz_1e21_V_per_m2": 3.43, "asymmetry": 0.48, "Vzz_axis": "at 77° to its shortest bond (to P)", "isotope": "39K", "quadrupole_coupling_size_MHz": 5.0, "highest_NQR_line_MHz": 2.59}, "Pt": {"Vzz_1e21_V_per_m2": null}, "P": {"Vzz_1e21_V_per_m2": -6.92, "asymmetry": 0.46}}}, "structure": {"cell": {"a": 9.855, "b": 9.607, "c": 7.198, "beta": 89.32}, "sites": [["K", "4e", 0, 0.1147, 0.25], ["K", "8f", 0.1754, 0.4384, 0.4876], ["Pt", "4e", 0, 0.7699, 0.25], ["P", "8f", 0.2147, 0.236, 0.8575]], "relaxed_in": "r²SCAN+rVV10", "starting_structure": "a calculated one from the Alexandria database"}, "ground_state": {"method": "r²SCAN+rVV10", "program": "dft", "energy_above_hull_meV_per_atom": 48, "magnetic_order": "none"}, "notes_on_the_results": {"notes": ["In 10²¹ V/m², Vzz comes out as −52.0 (asymmetry 0.18) at Pt. That isn't given as a value, since it's what is left of large parts that cancel, on which our codes have disagreed.", "At P, a coarser mesh of k-points may change the gradient by up to a quarter, or by 0.04 × 10²¹ V/m² where it is small.", "The remaining notes are on the crystal's structure and ground state.", "The ground state's bands, in r²SCAN+rVV10, touch or overlap only slightly, and that functional can close a real gap."]}, "run_times": {"this_property": ["r²SCAN+rVV10 single point with electric field gradients, 2 runs (12 atoms): 27 s (250 k-points) and 38 s (600 k-points) on 16 vCPUs (Intel Xeon)."]}}